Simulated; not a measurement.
{"formula": "AgPtO2", "space_group": "C2/m", "property": "electric field gradients and quadrupole couplings", "method": {"name": "r²SCAN", "program": "dft", "known_error": "In our tests on 74 crystals, 83 quadrupole couplings of various elements lay typically 10% from the measured ones, and within 25% four times in five, though small ones can be far off."}, "notes": ["The gradients are for atoms at rest. Vzz is the tensor's principal value of largest size. A coupling is the size of eQVzz/h, for the isotope's tabulated quadrupole moment Q (Stone, IAEA, INDC(NDS)-0833, 2021). A site's number counts its element's sites in the structure's order.", "Spin–orbit coupling is left out, which can move the gradients at and beside Pt. In our tests it moved some heavy elements' by next to nothing, and Bi's in Bi₂Se₃ by over half.", "The remaining notes are on the crystal's structure and ground state.", "r²SCAN puts Cu's and Ag's filled d levels too high, so such a compound's gap is typically 0.8 to 1.5 eV too narrow, and can close."], "caution": "Some of these results are doubtful; see the notes after them.", "structure": {"cell": {"a": 10.624, "b": 3.081, "c": 6.453, "beta": 94.83}, "sites": [["Ag", "4i", 0.1387, 0, 0.449], ["Pt", "4i", 0.3842, 0, 0.0557], ["O", "4i", 0.069, 0, 0.7526], ["O", "4i", 0.1833, 0, 0.1291]], "relaxed_in": "r²SCAN", "starting_structure": "a calculated one from the Alexandria database"}, "values": {"sites": {"Ag": {"Vzz_1e21_V_per_m2": 13.1, "asymmetry": 0.96}, "Pt": {"Vzz_1e21_V_per_m2": null}, "O1": {"Vzz_1e21_V_per_m2": -12.0, "asymmetry": 0.18, "Vzz_axis": "along a", "isotope": "17O", "quadrupole_coupling_size_MHz": 7.44, "highest_NQR_line_MHz": 2.22}, "O2": {"Vzz_1e21_V_per_m2": -3.56, "asymmetry": 0.3, "Vzz_axis": "at 86° to its shortest bond (to Pt)", "isotope": "17O", "quadrupole_coupling_size_MHz": 2.2, "highest_NQR_line_MHz": 0.649}}}, "ground_state": {"method": "r²SCAN", "program": "dft", "energy_above_hull_meV_per_atom": 51, "magnetic_order": "none"}, "notes_on_the_results": {"notes": ["In 10²¹ V/m², Vzz comes out as +5.33 (asymmetry 0.01) at Pt. That isn't given as a value, since it's what is left of large parts that cancel, on which our codes have disagreed.", "By Löwdin's projections, O1's p orbital along the axis of Vzz holds 1.84 electrons, and the two across it 1.56 each on average; O2's p orbital along the axis of Vzz holds 1.70 electrons, and the two across it 1.62 each on average. These counts move charge from anions to cations, so they compare only between sites with like neighbours, and to about 0.03 electron. In our tests such counts followed large changes of a gradient, but not always those of about 10%.", "Where the asymmetry is near 1, Vzz's sign and axis say little.", "The remaining notes are on the crystal's structure and ground state.", "Another structure of this formula, one from the Materials Project in space group P2/m, lies 28 meV per atom below the crystal."]}, "run_times": {"this_property": ["r²SCAN single point with electric field gradients (8 atoms, 384 k-points): 15 s on 4 vCPUs (AMD EPYC).", "r²SCAN single point (8 atoms, 384 k-points): 21 s on 4 vCPUs (AMD EPYC).", "Together these used 2.4 vCPU-minutes."]}}